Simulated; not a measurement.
{"formula": "IrIn3", "space_group": "Pnma", "property": "electric field gradients and quadrupole couplings", "method": {"name": "r²SCAN", "program": "dft", "known_error": "These runs use's own PAW data, which differ from the ground state's."}, "notes": ["The gradients are for atoms at rest. Vzz is the tensor's principal value of largest size. A coupling is the size of eQVzz/h, for the isotope's tabulated quadrupole moment Q (Stone, IAEA, INDC(NDS)-0833, 2021). A site's number counts its element's sites in the structure's order.", "Spin–orbit coupling is left out, which can move the gradients at and beside Ir and In. In our tests it moved some heavy elements' by next to nothing, and Bi's in Bi₂Se₃ by over half."], "caution": "Some of these results are doubtful; see the notes after them.", "values": {"sites": {"Ir": {"Vzz_1e21_V_per_m2": 3.13, "asymmetry": 0.52, "Vzz_axis": "towards a neighbouring In", "isotope": "191Ir", "quadrupole_coupling_size_MHz": 61.9, "highest_NQR_line_MHz": 32.3}, "In1": {"Vzz_1e21_V_per_m2": 18.5, "asymmetry": 0.67, "isotope": "115In", "quadrupole_coupling_size_MHz": 346, "highest_NQR_line_MHz": 55.5}, "In2": {"Vzz_1e21_V_per_m2": 19.3, "asymmetry": 0.52, "isotope": "115In", "quadrupole_coupling_size_MHz": 361, "highest_NQR_line_MHz": 58.8}}}, "structure": {"cell": {"a": 7.494, "b": 8.349, "c": 5.345}, "sites": [["Ir", "4c", 0.1281, 0.25, 0.0624], ["In", "4c", 0.4914, 0.25, 0.918], ["In", "8d", 0.1686, 0.5537, 0.8634]], "relaxed_in": "r²SCAN", "starting_structure": "a calculated one from the Materials Project"}, "ground_state": {"method": "r²SCAN", "program": "dft", "energy_above_hull_meV_per_atom": 0, "magnetic_order": "none"}, "notes_on_the_results": {"notes": ["At Ir, a coarser mesh of k-points changes the gradient by 6%.", "By Löwdin's projections in the DFT code, Ir's d orbitals hold 8.22 electrons, and dxy + dx²−y² − (dxz + dyz)/2 − dz² is −0.01, with z along the axis of Vzz. These counts move charge from anions to cations, so they compare only between sites with like neighbours, and to about 0.03 electron. A positive imbalance makes Vzz more positive, but uneven p orbitals, which aren't counted, often outweigh it.", "The gradient at Ir is less sure than the known error says.", "At In1 and In2, a coarser mesh of k-points may change the gradient by up to a quarter, or by 0.04 × 10²¹ V/m² where it is small."]}, "run_times": {"this_property": ["r²SCAN single point with electric field gradients (16 atoms, 560 k-points): 59 s on 4 vCPUs (Intel Xeon).", "r²SCAN single point with electric field gradients on a coarser k-mesh as a check (16 atoms, 280 k-points): 2.4 min on 4 vCPUs (Intel Xeon).", "r²SCAN single point (16 atoms, 280 k-points): 20 s on 16 vCPUs (AMD EPYC).", "Together these used 19 vCPU-minutes."]}}